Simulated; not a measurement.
{"series": "Fluorite oxides with 2 Al on cation sites, 1 anion vacancy and 1 uncompensated anion vacancy, in a cell of 32 formula units, stress-free", "what_changes": "the host", "about": "These values are gathered from the members' own records, and the series may have further members that aren't given here. A pair of members is compared in the methods that have both. The methods disagree on it if two put it in opposite orders, each by more than any stated margin, and it's otherwise too close to tell if one is within that margin. Signs are counted likewise. A percentage is null where the mean size is within the margin. Agreement between methods doesn't show that they're right.", "quantities": [{"quantity": "the monoclinic (P2₁/c) phase's energy over the polar phase's, in meV per formula unit", "methods_and_checks": ["DFT, from structures that the learned potential PET-MAD proposed. Each semilocal functional has its own relaxations, and any other method is a single point on those of r²SCAN+rVV10. The nearest checks against measurements follow, for r²SCAN+rVV10. The tetragonal phase's energy over the monoclinic's at 0 K, against the heats of that change in hot HfO2 and ZrO2: 28% too high on 2 values (mark 30%); the change is 98% off. This missed our marks. Whether the dopants with which one lab found a high remanent polarisation (Y, La, Sr, Ba, Nd, Sm and Er) favour polar over monoclinic HfO2, at 6.25%, more than those with a low one (Al, Ga, In, Mg, Co and Ni): 42 of 42 pairs go the right way. This met our marks. The order within either group wasn't tested. Which way HfO2's phases move with more Y, Sr, Ba, Mg or Ce, against experiment: 5 of 6 go the right way. This met our marks. The wrong one is Mg's."], "members": [{"member": "Hf0.5Zr0.5O2", "r²SCAN+rVV10": -13.5, "r²SCAN": -30.3, "PBEsol": -30.3, "LDA": -16.8, "HSE06": -40.6}, {"member": "HfO2", "r²SCAN+rVV10": -21.5, "r²SCAN": -39.8, "PBEsol": -39.1, "LDA": -25.5, "HSE06": -50.0}, {"member": "ZrO2", "r²SCAN+rVV10": -9.5, "r²SCAN": -26.9, "PBEsol": -28.1, "LDA": -12.1, "HSE06": -41.7}], "agreement": {"margin": 2.0, "all methods": {"on_each_member's_sign": {"agree": 3, "disagree": 0}, "on_each_pair's_order": {"agree": 2, "disagree": 0, "too_close_to_tell": 1}}, "r²SCAN against r²SCAN+rVV10": {"on_each_member's_sign": {"agree": 3, "disagree": 0}, "on_each_pair's_order": {"agree": 3, "disagree": 0}, "mean_difference": -17.5, "mean_absolute_difference_as_percent_of_the_mean_size": 118.0, "mean_absolute_difference_in_changes_between_members_as_percent_of_their_mean_size": 12.5}, "PBEsol against r²SCAN+rVV10": {"on_each_member's_sign": {"agree": 3, "disagree": 0}, "on_each_pair's_order": {"agree": 3, "disagree": 0}, "mean_difference": -17.7, "mean_absolute_difference_as_percent_of_the_mean_size": 119.1, "mean_absolute_difference_in_changes_between_members_as_percent_of_their_mean_size": 15.0}, "LDA against r²SCAN+rVV10": {"on_each_member's_sign": {"agree": 3, "disagree": 0}, "on_each_pair's_order": {"agree": 3, "disagree": 0}, "mean_difference": -3.3, "mean_absolute_difference_as_percent_of_the_mean_size": 22.2, "mean_absolute_difference_in_changes_between_members_as_percent_of_their_mean_size": 11.7}, "HSE06 against r²SCAN+rVV10": {"on_each_member's_sign": {"agree": 3, "disagree": 0}, "on_each_pair's_order": {"agree": 2, "disagree": 0, "too_close_to_tell": 1}, "mean_difference": -29.3, "mean_absolute_difference_as_percent_of_the_mean_size": 197.3, "mean_absolute_difference_in_changes_between_members_as_percent_of_their_mean_size": 42.5}}}, {"quantity": "the tetragonal (P4₂/nmc) phase's energy over the polar phase's, in meV per formula unit", "methods_and_checks": ["DFT, from structures that the learned potential PET-MAD proposed. Each semilocal functional has its own relaxations, and any other method is a single point on those of r²SCAN+rVV10. The nearest checks against measurements follow, for r²SCAN+rVV10. The tetragonal phase's energy over the monoclinic's at 0 K, against the heats of that change in hot HfO2 and ZrO2: 28% too high on 2 values (mark 30%); the change is 98% off. This missed our marks. Whether the dopants with which one lab found a high remanent polarisation (Y, La, Sr, Ba, Nd, Sm and Er) favour polar over monoclinic HfO2, at 6.25%, more than those with a low one (Al, Ga, In, Mg, Co and Ni): 42 of 42 pairs go the right way. This met our marks. The order within either group wasn't tested. Which way HfO2's phases move with more Y, Sr, Ba, Mg or Ce, against experiment: 5 of 6 go the right way. This met our marks. The wrong one is Mg's."], "members": [{"member": "Hf0.5Zr0.5O2", "note": "Its own record lists a doubt. Of the Hf and Zr that could have eight bonds in the tetragonal cell, fewer keep them in r²SCAN (67%) than in r²SCAN+rVV10 (93%). So that cell has distorted there, and part of the difference between the functionals is one of structure.", "r²SCAN+rVV10": 22.2, "PBEsol": 23.4, "LDA": 13.7, "HSE06": 24.2}, {"member": "HfO2", "note": "Its own record lists a doubt. The cell that is listed as tetragonal is so only on average. It has distorted with the cell's own period, and only 44% of the Hf and Zr that could have eight bonds keep them. An undistorted tetragonal phase would lie higher.", "r²SCAN+rVV10": 31.2, "r²SCAN": 29.7, "PBEsol": 29.7, "LDA": 28.0, "HSE06": 25.1}, {"member": "ZrO2", "r²SCAN+rVV10": 8.5, "r²SCAN": 11.7, "PBEsol": 9.8, "LDA": -3.6, "HSE06": 13.0}]}, {"quantity": "the polar phase's gap, in eV", "methods_and_checks": ["DFT, from structures that the learned potential PET-MAD proposed. Each semilocal functional has its own relaxations, and any other method is a single point on those of r²SCAN+rVV10. The gap counts a defect's level. The nearest checks against measurements follow. The HSE06 gap, against a film of Hf0.5Zr0.5O2: 6% too high on 1 value (mark 10%). This met our marks."], "members": [{"member": "Hf0.5Zr0.5O2", "r²SCAN+rVV10": 1.55, "r²SCAN": 1.57, "PBEsol": 1.23, "LDA": 1.18, "HSE06": 2.14}, {"member": "HfO2", "r²SCAN+rVV10": 1.83, "r²SCAN": 1.86, "PBEsol": 1.48, "LDA": 1.41, "HSE06": 2.41}, {"member": "ZrO2", "r²SCAN+rVV10": 1.51, "r²SCAN": 1.53, "PBEsol": 1.19, "LDA": 1.14, "HSE06": 2.1}], "agreement": {"margin": 0.03, "all methods": {"on_each_member's_sign": {"agree": 3, "disagree": 0}, "on_each_pair's_order": {"agree": 3, "disagree": 0}}, "r²SCAN against r²SCAN+rVV10": {"on_each_member's_sign": {"agree": 3, "disagree": 0}, "on_each_pair's_order": {"agree": 3, "disagree": 0}, "mean_difference": 0.0233, "mean_absolute_difference_as_percent_of_the_mean_size": 1.4, "mean_absolute_difference_in_changes_between_members_as_percent_of_their_mean_size": 3.1}, "PBEsol against r²SCAN+rVV10": {"on_each_member's_sign": {"agree": 3, "disagree": 0}, "on_each_pair's_order": {"agree": 3, "disagree": 0}, "mean_difference": -0.33, "mean_absolute_difference_as_percent_of_the_mean_size": 20.2, "mean_absolute_difference_in_changes_between_members_as_percent_of_their_mean_size": 9.4}, "LDA against r²SCAN+rVV10": {"on_each_member's_sign": {"agree": 3, "disagree": 0}, "on_each_pair's_order": {"agree": 3, "disagree": 0}, "mean_difference": -0.387, "mean_absolute_difference_as_percent_of_the_mean_size": 23.7, "mean_absolute_difference_in_changes_between_members_as_percent_of_their_mean_size": 15.6}, "HSE06 against r²SCAN+rVV10": {"on_each_member's_sign": {"agree": 3, "disagree": 0}, "on_each_pair's_order": {"agree": 3, "disagree": 0}, "mean_difference": 0.587, "mean_absolute_difference_as_percent_of_the_mean_size": 36.0, "mean_absolute_difference_in_changes_between_members_as_percent_of_their_mean_size": 3.1}}}, {"quantity": "the barrier to uniform reversal by the tetragonal structure, in meV per formula unit", "methods_and_checks": ["DFT, from structures that the learned potential PET-MAD proposed. Each semilocal functional has its own relaxations, and any other method is a single point on those of r²SCAN+rVV10. A barrier is its top over the starting state, so it leaves out the larger climb from any lower structure on the way. Barriers have no measured values. The nearest checks against measurements follow, for r²SCAN+rVV10. The steepest slope of a uniform reversal's energy against its polarisation, on the route where it's least, against the coercive fields along c of (111) HfO2 films with Ce, Y or Zr: 7.7 times as large on 5 values (mark 50%). This missed our marks. Films switch by nuclei and moving walls."], "members": [{"member": "Hf0.5Zr0.5O2", "r²SCAN+rVV10": 62.9, "r²SCAN": 60.5, "PBEsol": 62.1, "LDA": 64.0, "HSE06": 60.0}, {"member": "HfO2", "r²SCAN+rVV10": 81.3, "r²SCAN": 77.5, "PBEsol": 75.4, "LDA": 80.7, "HSE06": 74.2}, {"member": "ZrO2", "note": "No value, for a reason that its own record gives."}], "agreement": {"margin": 2.0, "all methods": {"on_each_member's_sign": {"agree": 2, "disagree": 0}, "on_each_pair's_order": {"agree": 1, "disagree": 0}}, "r²SCAN against r²SCAN+rVV10": {"on_each_member's_sign": {"agree": 2, "disagree": 0}, "on_each_pair's_order": {"agree": 1, "disagree": 0}, "mean_difference": -3.1, "mean_absolute_difference_as_percent_of_the_mean_size": 4.3, "mean_absolute_difference_in_changes_between_members_as_percent_of_their_mean_size": 7.6}, "PBEsol against r²SCAN+rVV10": {"on_each_member's_sign": {"agree": 2, "disagree": 0}, "on_each_pair's_order": {"agree": 1, "disagree": 0}, "mean_difference": -3.35, "mean_absolute_difference_as_percent_of_the_mean_size": 4.6, "mean_absolute_difference_in_changes_between_members_as_percent_of_their_mean_size": 27.7}, "LDA against r²SCAN+rVV10": {"on_each_member's_sign": {"agree": 2, "disagree": 0}, "on_each_pair's_order": {"agree": 1, "disagree": 0}, "mean_difference": 0.25, "mean_absolute_difference_as_percent_of_the_mean_size": 1.2, "mean_absolute_difference_in_changes_between_members_as_percent_of_their_mean_size": 9.2}, "HSE06 against r²SCAN+rVV10": {"on_each_member's_sign": {"agree": 2, "disagree": 0}, "on_each_pair's_order": {"agree": 1, "disagree": 0}, "mean_difference": -5.0, "mean_absolute_difference_as_percent_of_the_mean_size": 6.9, "mean_absolute_difference_in_changes_between_members_as_percent_of_their_mean_size": 22.8}}}, {"quantity": "the barrier to uniform reversal across the cation planes, in meV per formula unit", "methods_and_checks": ["DFT, from structures that the learned potential PET-MAD proposed. Each semilocal functional has its own relaxations, and any other method is a single point on those of r²SCAN+rVV10. A barrier is its top over the starting state, so it leaves out the larger climb from any lower structure on the way. Barriers have no measured values. The nearest checks against measurements follow, for r²SCAN+rVV10. The steepest slope of a uniform reversal's energy against its polarisation, on the route where it's least, against the coercive fields along c of (111) HfO2 films with Ce, Y or Zr: 7.7 times as large on 5 values (mark 50%). This missed our marks. Films switch by nuclei and moving walls."], "members": [{"member": "Hf0.5Zr0.5O2", "r²SCAN+rVV10": 143.9, "r²SCAN": 155.8, "PBEsol": 141.9, "LDA": 137.7, "HSE06": 170.9}, {"member": "HfO2", "r²SCAN+rVV10": 159.3, "r²SCAN": 171.8, "PBEsol": 157.1, "LDA": 151.9, "HSE06": 185.5}, {"member": "ZrO2", "r²SCAN+rVV10": 128.1, "r²SCAN": 139.6, "PBEsol": 127.3, "LDA": 123.4, "HSE06": 156.3}], "agreement": {"margin": 2.0, "all methods": {"on_each_member's_sign": {"agree": 3, "disagree": 0}, "on_each_pair's_order": {"agree": 3, "disagree": 0}}, "r²SCAN against r²SCAN+rVV10": {"on_each_member's_sign": {"agree": 3, "disagree": 0}, "on_each_pair's_order": {"agree": 3, "disagree": 0}, "mean_difference": 12.0, "mean_absolute_difference_as_percent_of_the_mean_size": 8.3, "mean_absolute_difference_in_changes_between_members_as_percent_of_their_mean_size": 3.2}, "PBEsol against r²SCAN+rVV10": {"on_each_member's_sign": {"agree": 3, "disagree": 0}, "on_each_pair's_order": {"agree": 3, "disagree": 0}, "mean_difference": -1.67, "mean_absolute_difference_as_percent_of_the_mean_size": 1.2, "mean_absolute_difference_in_changes_between_members_as_percent_of_their_mean_size": 4.5}, "LDA against r²SCAN+rVV10": {"on_each_member's_sign": {"agree": 3, "disagree": 0}, "on_each_pair's_order": {"agree": 3, "disagree": 0}, "mean_difference": -6.1, "mean_absolute_difference_as_percent_of_the_mean_size": 4.2, "mean_absolute_difference_in_changes_between_members_as_percent_of_their_mean_size": 8.7}, "HSE06 against r²SCAN+rVV10": {"on_each_member's_sign": {"agree": 3, "disagree": 0}, "on_each_pair's_order": {"agree": 3, "disagree": 0}, "mean_difference": 27.1, "mean_absolute_difference_as_percent_of_the_mean_size": 18.9, "mean_absolute_difference_in_changes_between_members_as_percent_of_their_mean_size": 6.4}}}, {"quantity": "the polarisation that reverses by the tetragonal structure, in μC/cm²", "methods_and_checks": ["DFT, from structures that the learned potential PET-MAD proposed. Each semilocal functional has its own relaxations, and any other method is a single point on those of r²SCAN+rVV10. The nearest checks against measurements follow, for r²SCAN+rVV10. The polarisation by the tetragonal route, against spontaneous ones inferred from Y-doped HfO2 films: 12% off on 3 values (mark 20%). This met our marks. That polarisation, against √3 times the remanent one of (111) HfO2 films with Ce, Y or Zr: 2.1 times as large on 5 values (mark 20%); the changes are 46% off; 2 of 2 go the right way. This missed our marks. A remanent value counts only the part of a film that is polar and switches."], "members": [{"member": "Hf0.5Zr0.5O2", "r²SCAN+rVV10": 49.9, "r²SCAN": 47.7, "PBEsol": 51.1, "LDA": 53.3}, {"member": "HfO2", "r²SCAN+rVV10": 51.5, "r²SCAN": 49.8, "PBEsol": 52.1, "LDA": 54.7}, {"member": "ZrO2", "note": "Its own record lists a doubt. In LDA, the reversed state of the route by the tetragonal structure relaxed to a structure nearer to the tetragonal phase.", "r²SCAN+rVV10": 48.5, "r²SCAN": 46.3, "PBEsol": 44.1}], "agreement": {"margin": 0.3, "all methods": {"on_each_member's_sign": {"agree": 3, "disagree": 0}, "on_each_pair's_order": {"agree": 3, "disagree": 0}}, "r²SCAN against r²SCAN+rVV10": {"on_each_member's_sign": {"agree": 3, "disagree": 0}, "on_each_pair's_order": {"agree": 3, "disagree": 0}, "mean_difference": -2.03, "mean_absolute_difference_as_percent_of_the_mean_size": 4.1, "mean_absolute_difference_in_changes_between_members_as_percent_of_their_mean_size": 16.7}, "PBEsol against r²SCAN+rVV10": {"on_each_member's_sign": {"agree": 3, "disagree": 0}, "on_each_pair's_order": {"agree": 3, "disagree": 0}, "mean_difference": -0.867, "mean_absolute_difference_as_percent_of_the_mean_size": 4.1, "mean_absolute_difference_in_changes_between_members_as_percent_of_their_mean_size": 186.7}, "LDA against r²SCAN+rVV10": {"on_each_member's_sign": {"agree": 2, "disagree": 0}, "on_each_pair's_order": {"agree": 1, "disagree": 0}, "mean_difference": 3.3, "mean_absolute_difference_as_percent_of_the_mean_size": 6.5, "mean_absolute_difference_in_changes_between_members_as_percent_of_their_mean_size": 12.5}}}, {"quantity": "the polarisation that reverses across the cation planes, in μC/cm²", "methods_and_checks": ["DFT, from structures that the learned potential PET-MAD proposed. Each semilocal functional has its own relaxations, and any other method is a single point on those of r²SCAN+rVV10. The nearest checks against measurements follow, for r²SCAN+rVV10. The polarisation by the tetragonal route, against spontaneous ones inferred from Y-doped HfO2 films: 12% off on 3 values (mark 20%). This met our marks. That polarisation, against √3 times the remanent one of (111) HfO2 films with Ce, Y or Zr: 2.1 times as large on 5 values (mark 20%); the changes are 46% off; 2 of 2 go the right way. This missed our marks. A remanent value counts only the part of a film that is polar and switches."], "members": [{"member": "Hf0.5Zr0.5O2", "r²SCAN+rVV10": 71.5, "r²SCAN": 73.2, "PBEsol": 70.3, "LDA": 69.9}, {"member": "HfO2", "r²SCAN+rVV10": 71.1, "r²SCAN": 72.9, "PBEsol": 70.2, "LDA": 69.6}, {"member": "ZrO2", "r²SCAN+rVV10": 71.9, "r²SCAN": 73.6, "PBEsol": 70.3, "LDA": 70.3}], "agreement": {"margin": 0.3, "all methods": {"on_each_member's_sign": {"agree": 3, "disagree": 0}, "on_each_pair's_order": {"agree": 0, "disagree": 0, "too_close_to_tell": 3}}, "r²SCAN against r²SCAN+rVV10": {"on_each_member's_sign": {"agree": 3, "disagree": 0}, "on_each_pair's_order": {"agree": 2, "disagree": 0, "too_close_to_tell": 1}, "mean_difference": 1.73, "mean_absolute_difference_as_percent_of_the_mean_size": 2.4, "mean_absolute_difference_in_changes_between_members_as_percent_of_their_mean_size": 12.5}, "PBEsol against r²SCAN+rVV10": {"on_each_member's_sign": {"agree": 3, "disagree": 0}, "on_each_pair's_order": {"agree": 0, "disagree": 0, "too_close_to_tell": 3}, "mean_difference": -1.23, "mean_absolute_difference_as_percent_of_the_mean_size": 1.7, "mean_absolute_difference_in_changes_between_members_as_percent_of_their_mean_size": 87.5}, "LDA against r²SCAN+rVV10": {"on_each_member's_sign": {"agree": 3, "disagree": 0}, "on_each_pair's_order": {"agree": 2, "disagree": 0, "too_close_to_tell": 1}, "mean_difference": -1.57, "mean_absolute_difference_as_percent_of_the_mean_size": 2.2, "mean_absolute_difference_in_changes_between_members_as_percent_of_their_mean_size": 12.5}}}]}